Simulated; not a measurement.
{"formula": "SrZn2Bi2", "space_group": "I4/mmm", "property": "plasma frequency and Fermi velocity", "method": {"name": "r²SCAN+rVV10", "program": "The DFT code and BoltzTraP2 26.3.1", "known_error": "In our tests on 28 metals, its plasma frequencies missed the measured ones by 13% in the median and were mostly too high, most of all in the magnets Fe and FeSn, at 1.7 and 2.6 times the measured."}, "notes": ["BoltzTraP2 interpolated the bands from 957 irreducible k-points. The sums over the Fermi surface are at 300 K, without spin–orbit coupling. The plasma frequency is Drude's, unscreened. All electrons are taken to have one mean free path λ, which isn't calculated. Correlations that make electrons heavier are left out."], "caution": "The crystal's structure or ground state is in some doubt; see the notes after the results.", "values": {"plasma_frequency_eV": 6.0, "rms_fermi_velocity_1e5_m_per_s": 12.4, "resistivity_times_mean_free_path_1e-16_ohm_m2": 18.4, "lowest_plasma_frequency_eV": 1.51, "highest_plasma_frequency_eV": 7.27, "resistivity_times_mean_free_path_along_best_axis_1e-16_ohm_m2": 12.8, "resistivity_times_mean_free_path_along_worst_axis_1e-16_ohm_m2": 152}, "structure": {"cell": {"a": 5.006, "c": 10.718}, "sites": [["Sr", "2a", 0, 0, 0], ["Zn", "4e", 0, 0, 0.3892], ["Bi", "4d", 0, 0.5, 0.25]], "relaxed_in": "r²SCAN+rVV10", "starting_structure": "a calculated one from the Alexandria database"}, "ground_state": {"method": "r²SCAN+rVV10", "program": "dft", "energy_above_hull_meV_per_atom": 117, "magnetic_order": "none"}, "notes_on_the_results": {"notes": ["The plasma frequency is 7.27 eV in the ab plane and 1.51 along c, with a root mean square of 6.00. On their own k-mesh, these sums have 0.24 states per eV and atom at the Fermi level.", "The resistivity times λ is 12.8 × 10⁻¹⁶ Ω m² in the ab plane and 152 along c, with a harmonic mean of 18.4.", "The remaining notes are on the crystal's structure and ground state.", "Another structure of this formula, one built by analogy with a form of SrZn₂Sb₂, in space group P-3m1, lies 60 meV per atom below the crystal."]}, "run_times": {"this_property": ["r²SCAN+rVV10 single point with band energies, 2 runs (5 atoms, 400 k-points): 16 s (bands at 153 k-points) and 18 s (bands at 66 k-points) on 4 vCPUs (Intel Xeon).", "r²SCAN+rVV10 single point with band energies, 5 runs (5 atoms, 400 k-points): from 6 s (bands at 320 k-points) to 19 s (bands at 957 k-points) on 16 vCPUs, summing to 54 s.", "BoltzTraP2, band interpolation and Boltzmann transport, 4 runs (5 atoms, 5 bands): from 11 s (330 irreducible k-points) to 16 s (66 irreducible k-points) on 4 vCPUs (Intel Xeon), summing to 54 s.", "Together these used 20 vCPU-minutes."]}}